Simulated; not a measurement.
{"formula": "C12H15NO8S", "space_group": "P2_1", "property": "orbital make-up of the electronic states", "method": {"name": "r²SCAN+rVV10, with Löwdin's projections of the states", "program": "our DFT code", "known_error": "In our tests on 61 crystals, our DFT code and VASP agreed within 0.05 eV on a centre and 1 point on a share nine times in ten, but another choice of orbitals often changes a share by 10 to 60% of itself, and typically moves a centre by 0.1 eV, or by 0.3 for an early metal's d and 0.7 for a metal's p."}, "notes": ["Our DFT code projects the states on free atoms' orbitals, made orthogonal by Löwdin's method, and our own script averages over energy, so counts and shares are approximate.", "A shell's centre is the mean energy of the middle 80% of its filled states, over all its element's atoms, and its marks are the means around their 10% and 90% points. Its count includes its share of the bonds, so a formally empty shell has one too.", "Energies are from the valence-band top, and states are counted down to −12 eV. A shell may have gaps between its marks, so its centre is a mean and needn't be a level. Weight in a distant band can pull a mark far out, and the centre too.", "The shares of the highest filled and the lowest empty state are means over any states that are degenerate with them. Those within 0.3 eV can differ, since a flatter band nearby can outweigh that state.", "The rest of the states lies in shells that aren't named, such as most elements' outer s, or in no orbital, as between the atoms.", "The remaining notes are on the crystal's structure and ground state.", "In a crystal of molecules, the gap in r²SCAN+rVV10 was typically 35 to 45% narrower than by G₀W₀ in our tests."], "caution": "Some of these results are doubtful; see the notes after them.", "values": {"filled_shells": {"C 2p": {"electrons_per_atom": 2.6, "centre_eV": -5.03, "lower_mark_eV": -9.1, "upper_mark_eV": -1.9}, "H 1s": {"electrons_per_atom": 0.7, "centre_eV": -4.89, "lower_mark_eV": -9.7, "upper_mark_eV": -1.9}, "O 2p": {"electrons_per_atom": 4.5, "centre_eV": -3.44, "lower_mark_eV": -7.9, "upper_mark_eV": -0.6}, "N 2p": {"electrons_per_atom": 3.4, "centre_eV": -4.57, "lower_mark_eV": -10.1, "upper_mark_eV": -0.3}, "S 3p": {"electrons_per_atom": 1.5, "centre_eV": -6.8, "lower_mark_eV": -9.9, "upper_mark_eV": -4.0}}, "shares_within_0.3_eV_of_the_valence_band_top_percent": {"O 2p": 59, "C 2p": 22, "N 2p": 9, "H 1s": 6, "the rest": 4}, "shares_within_0.3_eV_of_the_conduction_band_bottom_percent": {"C 2p": 50, "O 2p": 22, "H 1s": 9, "N 2p": 9, "the rest": 8}, "shares_of_the_highest_filled_state_percent": {"O 2p": 58, "C 2p": 24, "N 2p": 9, "H 1s": 6, "the rest": 3}, "shares_of_the_lowest_empty_state_percent": {"C 2p": 50, "O 2p": 22, "H 1s": 10, "N 2p": 9, "S 3p": 1, "the rest": 9}}, "structure": {"cell": {"a": 10.225, "b": 6.283, "c": 10.751, "beta": 97.76}, "sites": [["C", "2a", 0.0162, 0.0146, 0.1233], ["C", "2a", 0.0188, 0.2381, 0.1738], ["C", "2a", 0.1155, 0.4661, 0.5612], ["C", "2a", 0.1559, 0.2425, 0.8681], ["C", "2a", 0.1973, 0.6165, 0.854], ["C", "2a", 0.2038, 0.2784, 0.7419], ["C", "2a", 0.2398, 0.5881, 0.6175], ["C", "2a", 0.2679, 0.5, 0.7508], ["C", "2a", 0.2755, 0.6042, 0.3347], ["C", "2a", 0.2819, 0.4305, 0.4334], ["C", "2a", 0.3071, 0.6926, 0.9567], ["C", "2a", 0.3573, 0.235, 0.4037], ["H", "2a", 0.0255, 0.5593, 0.538], ["H", "2a", 0.0516, 0.3519, 0.1075], ["H", "2a", 0.0833, 0.2461, 0.2631], ["H", "2a", 0.0717, 0.1362, 0.8621], ["H", "2a", 0.2297, 0.7611, 0.6128], ["H", "2a", 0.2177, 0.739, 0.361], ["H", "2a", 0.2349, 0.1846, 0.9379], ["H", "2a", 0.2288, 0.5463, 0.2439], ["H", "2a", 0.2682, 0.1532, 0.7144], ["H", "2a", 0.2859, 0.8446, 0.9976], ["H", "2a", 0.3295, 0.572, 0.0295], ["H", "2a", 0.3152, 0.1671, 0.3136], ["H", "2a", 0.3541, 0.1162, 0.4773], ["H", "2a", 0.3752, 0.658, 0.3249], ["H", "2a", 0.4598, 0.2758, 0.3984], ["O", "2a", 0.0893, 0.3126, 0.6518], ["O", "2a", 0.1098, 0.904, 0.1063], ["O", "2a", 0.1136, 0.7829, 0.8051], ["O", "2a", 0.15, 0.369, 0.4527], ["O", "2a", 0.3405, 0.511, 0.5518], ["O", "2a", 0.4063, 0.493, 0.7959], ["O", "2a", 0.4335, 0.8876, 0.793], ["O", "2a", 0.4301, 0.1634, 0.0507], ["N", "2a", 0.1138, 0.4558, 0.8993], ["S", "2a", 0.4458, 0.7068, 0.8752]], "relaxed_in": "r²SCAN+rVV10", "starting_structure": "a measured one from the Crystallography Open Database"}, "ground_state": {"method": "r²SCAN+rVV10", "program": "our DFT code", "energy_above_hull_meV_per_atom": 269, "magnetic_order": "none"}, "notes_on_the_results": {"notes": ["What a shell has below the lowest energy that is counted, as in the 2s bands of N, O and F, is left out, so its count can be short. That limit may run through a band here, so the marks and centres of N 2p may depend on it."]}, "run_times": {"this_property": ["Our DFT code, r²SCAN+rVV10 single point with density of states (74 atoms, 36 k-points, 324-point k-mesh for the density of states): 8.6 min on 16 vCPUs (Intel Xeon)."]}}